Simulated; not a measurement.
{"formula": "CaWO4", "space_group": "I4_1/a", "property": "the electronic and static permittivities, Born charges and optical vibrations at Γ", "method": {"name": "a repeat of the dielectric response, starting from the crystal as relaxed in r²SCAN", "program": "VASP 6.6.1", "run_in": "r²SCAN", "the_first_calculation_was_run_in": "r²SCAN", "as_run": ["VASP calculated the response to a field from finite fields, and the vibrations at Γ from displacements in r²SCAN, for the crystal as our DFT code relaxed it."], "by_quantity": ["birefringence: r²SCAN, of the electrons alone, at long wavelengths; in size", "refractive index: r²SCAN, of the electrons alone, at long wavelengths"], "the_first_calculation_in_general": "Perturbation theory gives the electronic permittivity and, except in most magnets, the Born charges. Where it can't take the ground state's functional, another stands in. Harmonic vibrations give the ions' part. Against measurements, r²SCAN's electronic permittivity was typically 5% off (HSE06's 2%), at worst 31% high or 66% low, and the top frequency 3%. Across 120 crystals, r²SCAN's static permittivity was typically 4% off below 20, and 21% above. Our DFT code gives the electrons' response and force constants. A repeat uses VASP. Our own scripts take slopes where runs give only forces or Berry phases, impose symmetry and sum rules, find the modes, and apply Gonze and Lee's formulas.", "caveats": ["VASP's response to a field is on a fixed k-mesh, and unlike our DFT code's has no test of its own error."]}, "notes": ["VASP calculated the response to a field from finite fields, and the vibrations at Γ from displacements in r²SCAN, for the crystal as our DFT code relaxed it.", "VASP's response to a field is on a fixed k-mesh, and unlike our DFT code's has no test of its own error. We set its finite fields up to 2.5 times as strong as those from which VASP warns of tunnelling."], "values": {"electronic_permittivity": 3.6, "static_permittivity": 10.4, "refractive_index": 1.898, "birefringence": 0.011, "lowest_optical_vibration_at_Γ_in_cm⁻¹": 84, "highest_vibration_at_Γ_without_the_longitudinal_shift_in_cm⁻¹": 933, "highest_vibration_at_Γ_with_the_longitudinal_shift_in_cm⁻¹": 933}, "structure": {"origin_choice": 2, "cell": {"a": 5.241, "c": 11.345}, "sites": [["Ca", "4a", 0, 0.25, 0.125], ["W", "4b", 0, 0.25, 0.625], ["O", "16f", 0.1539, 0.0086, 0.7109]], "relaxed_in": "r²SCAN", "starting_structure": "a measured one from the Crystallography Open Database"}, "notes_on_the_results": {"notes": ["Electronic permittivity ε∞, with the ions held: 3.59 in the plane of a and b and 3.63 along c, with a mean of 3.60. Well below the gap and above the vibrations, the mean gives a refractive index of 1.898, and the birefringence is 0.011, with the higher index for a field along c.", "Born charges in e, as means over directions: Ca +2.81, W +4.60, O −1.85 (principal values −3.21, −1.24 and −1.10).", "Static permittivity, with the ions free and the cell held: 10.9 in the plane of a and b and 9.32 along c, with a mean of 10.4. Of the 6.78 that the ions add to the mean, 2.67 comes from the vibration at 200 cm⁻¹ (kinetic energy 83% Ca and 12% W), 1.42 from that at 237 cm⁻¹ (74% O and 25% Ca) and 0.83 from that at 141 cm⁻¹ (95% O). The polar vibrations' mean frequency, weighted by what each adds and taken over inverse squares, is 215 cm⁻¹.", "Optical vibrations at Γ, without the longitudinal shift, run from 84 to 933 cm⁻¹, and number 33. The lowest one's kinetic energy is 84% W and 14% O, and the highest one's 100% O. With the field that a long polar wave brings, the polar vibrations reach 912 cm⁻¹ at most, so the highest frequency is still the 933 of one that isn't polar."]}, "run_times": {"this_calculation": ["VASP, r²SCAN finite-field permittivity and Born charges with their ground state (12 atoms, 4×4×4 k-mesh): 39 min on 16 vCPUs (AMD EPYC).", "VASP, r²SCAN forces in one displaced cell for Γ phonons, 10 runs (12 atoms, 75 k-points): 70 s to 2.2 min each on 16 vCPUs, summing to 15 min.", "Together these used 14 vCPU-hours."]}}